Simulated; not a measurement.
{"fragment": "Cu(acac)2", "formula": "CuC10H14O4", "covered_by": "Cu*, 40 in the cell, or 21.9 a nm²", "abbreviations": {"acac": "acetylacetonate, C5H7O2"}, "face": "θ-CuAl₂(001)", "about": "Part of a network of reactions for the thermal atomic layer deposition of CuAl2 on itself. The slab was cut from the crystal at rev-vdW-DF2's lattice (a = 6.044, c = 4.870 Å), and is 7.1 Å thick, with its lowest 55% of atoms held and Al outermost. In rev-vdW-DF2 it had the lowest surface energy of 29 endings of 9 low-index faces that aren't polar, each in its smallest cell, at chemical potentials midway between those of the film's equilibria with its two neighbouring solids. In rev-vdW-DF2's tests of this slab with Cl, CO and an adatom, a finer k-mesh than the energies' moved an energy of adsorption by up to 0.07 eV (5.8%), a wider cell (where the site was the same) by 0.02 eV (1.8%), and more held layers by 0.10 eV (8.0%), where the percentages are of those energies' mean size. The film is taken to be this form of the crystal, though it may grow in another, or be amorphous.", "method": "Plane-wave PAW DFT in our DFT code. rev-vdW-DF2 made the structures and vibrations, from starts that learned potentials proposed, and r²SCAN+rVV10, optB88-vdW and RPBE are single points on those structures. optB88-vdW is close kin to rev-vdW-DF2, so their agreement shows little. RPBE has no dispersion, so it binds large fragments too weakly, to the slab and to each other. A star marks what is adsorbed. Energies are electronic, with no zero-point energy unless they say so. PET-MAD ran with D3 dispersion. The slab is Al80Cu30, with its lowest 60 atoms held, in a cell of 1.83 nm² by 27.5 Å, with a dipole correction. Its k-mesh is 2×2 shifted for structures and 3×3 for energies, which are extrapolated from a Gaussian smearing of 0.2 eV. Each energy had a search for lower electronic states. rev-vdW-DF2's also tested for a magnet, and the other methods have spin only where it found one. In a bond or a structure the slab's atoms are marked (s) and the layer's (l), and z is from the slab's highest atom under the layer alone. Atoms count as bonded within 1.22 times the sum of their covalent radii plus 0.1 Å, and hollows of different stacking aren't told apart. Wavenumbers are with the slab held still, so by the reduced mass the stretch of a bond to one of its atoms is too low, by up to about half where that atom is much the lighter. The layer is held still too, so the stretch of a heavy atom's bond to one of its light atoms can be several times too low. The layer serves as the surface. Its atoms stay near their places in the lowest arrangement found in which all touch the slab, and none of the slab's moves by over about 1.8 Å. Each energy is taken against that layer alone. Whatever the equation names is added to the whole layer. Whether such a layer would form, or last at a process's temperature, isn't tested here.", "the_layer_alone_in_rev-vdW-DF2": {"copies_by_their_bonds": {"Cu to 1 Al": 15, "Cu to 4 Al": 12, "Cu to 6 Al and 2 Cu": 3, "Cu to 2 Al": 3, "Cu to 3 Al and 1 Cu": 2, "Cu to 3 Al": 2, "Cu to 7 Al and 2 Cu": 1, "Cu to 6 Al and 1 Cu": 1, "Cu to 6 Al": 1}, "contacts_of_bonding_length_between_copies": {"Cu–Cu": 100}, "it_rebuilds_the_face": "It moves atoms of the slab by up to about 1.6 Å."}, "known_errors": ["Against 9 binding energies of H, O and small molecules on Ru, Rh and Ir, derived from measurements, the mean absolute error was 0.33 eV (29% of the mean size) in rev-vdW-DF2, 0.49 (43%) in r²SCAN+rVV10, 0.33 (29%) in optB88-vdW and 0.29 (25%) in RPBE. In rev-vdW-DF2, all of them were too strong. RPBE's error is mostly that of NH₃ and two alkanes, which it binds too weakly or not at all. In rev-vdW-DF2, 7 differences between them of over 0.2 eV (0.61 on average) were 25% off, and 100% had the right sign. So rev-vdW-DF2 missed our pass mark (0.2 eV and 25%, with differences under 50% off and 85% right in sign). Trends between faces are barely tested. No measured case had a halogen, a precursor or a large ligand, or was on Mo or a compound.", "In all 26 whole reactions that were checked against tabulated enthalpies (of metal halides, carbonyls and RuO₄), all four methods put the way from the gaseous precursor to the film too far uphill, by a mean 1.6 to 1.9 eV a molecule (47% to 57% of the mean size). Their spread doesn't show this error, and how it's shared among the steps is unknown.", "That check is of clean faces. Among spectators only two values were checked, water's binding among O on Ru and CO's barrier to burning among O on Rh (with 0.44 of a layer, against the measured 0.5), and the mean absolute error was 0.18 eV (20% of the mean size) in rev-vdW-DF2, 0.33 (37%) in r²SCAN+rVV10, 0.18 (21%) in optB88-vdW and 0.27 (30%) in RPBE. These are too few for a pass.", "A lower arrangement may exist. A fragment that is no step's reactant has seldom had such a start.", "Of 161 random states and tops on covered faces, a search twice as long from another seed found one lower by over 0.1 eV for 29 (18%), by 1.12 eV at most, and only a higher one for 25. It found one for 1 of the 2 that had none.", "In 14 random cases with no spin in the narrower cells, VASP's r²SCAN+rVV10 gave the saddles' heights over their two ends within 0.008 eV of this program's on average (1.0% of their mean size), and 0.04 eV at worst."], "search": "The learned potential PET-MAD relaxed 112 starts, and then 96 changes to the lowest. The starts brought the free molecule down onto the layer, so a lower form may lie behind a barrier. Another learned potential relaxed the lowest again, with more starts. DFT relaxed 4 of the proposed structures.", "reaction": "Cu(acac)2(g) → Cu(acac)2*", "its_energy_eV": {"covered": {"rev-vdW-DF2": -3.46, "r²SCAN+rVV10": -4.28, "optB88-vdW": -3.56, "RPBE": -0.84, "range": "3.44 eV, 113% of their mean size (0.82 eV without RPBE)", "signs": "agree"}, "clean": {"rev-vdW-DF2": -4.62, "r²SCAN+rVV10": -4.73, "optB88-vdW": -4.96, "RPBE": -2.21}}, "rise_from_the_clean_face_eV": {"rev-vdW-DF2": 1.16, "r²SCAN+rVV10": 0.46, "optB88-vdW": 1.4, "RPBE": 1.37, "range": "0.94 eV, 86% of their mean size (0.94 eV without RPBE)", "signs": "agree"}, "in_rev-vdW-DF2": {"bonded": "Cu to 5 Cu; O to 1 Cu (×3); C to 1 Cu (×2)", "bonded_on_the_clean_face": "Cu to 4 Al and 1 Cu; O to 1 Al (×3); C to 1 Al; O to 2 Al", "bonds_to_the_slab_Å": {"Cu1–Cu(l)": [2.41, 2.56, 2.56, 2.74, 2.79], "O7–Cu(l)": [2.05], "C8–Cu(l)": [2.14], "O15–Cu(l)": [1.99], "O21–Cu(l)": [2.07], "C22–Cu(l)": [2.16]}, "own_bonds_Å": {"C2–C6": 1.5, "Cu1–O7": 2.11, "C6–O7": 1.29, "C6–C8": 1.43, "C8–C10": 1.45, "C10–C11": 1.5, "C10–O15": 1.26, "C16–C20": 1.5, "C20–O21": 1.28, "C20–C22": 1.44, "C22–C24": 1.45, "C24–C25": 1.51, "Cu1–O29": 2.0, "C24–O29": 1.26}, "bader_charge_e": -0.85, "bader_charges_e": {"Cu1": 0.47, "C2": 0.01, "C6": 0.74, "O7": -1.14, "C8": -0.17, "C10": 0.84, "C11": -0.01, "O15": -1.15, "C16": -0.0, "C20": 0.77, "O21": -1.14, "C22": -0.18, "C24": 0.83, "C25": 0.0, "O29": -1.14}, "work_function_eV": {"the_layer_alone": 4.68, "with_it": 4.12}, "wavenumbers_cm-1": "47 55 60 66 75 81 84 89 97 102 117 122 124 132 137 140 151 189 195 229 235 253 261 266 288 363 386 387 406 503 517 517 524 590 594 625 642 810 849 893 899 899 906 967 975 992 994 996 1000 1001 1003 1165 1174 1213 1216 1329 1333 1338 1341 1361 1364 1399 1401 1410 1413 1414 1417 1426 1430 1441 1453 1499 1523 2921 2928 2939 2941 2976 2989 2993 3005 3025 3029 3039 3043 3055 3062", "structure_Å": "Cu1 0.00 0.00 3.40; C2 -1.41 2.31 5.46; H3 -1.86 3.26 5.75; H4 -0.51 2.49 4.85; H5 -1.08 1.76 6.36; C6 -2.37 1.43 4.70; O7 -1.92 0.33 4.22; C8 -3.74 1.82 4.57; H9 -4.03 2.72 5.12; C10 -4.83 0.92 4.25; C11 -6.24 1.41 4.45; H12 -6.64 0.94 5.37; H13 -6.87 1.08 3.61; H14 -6.30 2.50 4.55; O15 -4.65 -0.26 3.85; C16 1.52 -4.10 4.48; H17 0.69 -4.69 4.07; H18 1.59 -4.31 5.56; H19 2.47 -4.43 4.01; C20 1.28 -2.63 4.29; O21 0.07 -2.21 4.20; C22 2.43 -1.76 4.27; H23 3.39 -2.28 4.38; C24 2.42 -0.40 4.74; C25 3.72 0.17 5.25; H26 3.83 -0.07 6.32; H27 3.73 1.26 5.13; H28 4.58 -0.27 4.72; O29 1.40 0.35 4.79; Cu(l) -2.29 -0.09 2.25; Cu(l) -0.83 1.96 1.59; Cu(l) -0.08 -0.53 1.05; Cu(l) 1.60 1.22 1.80; Cu(l) 2.12 -1.25 2.20; Cu(l) -3.24 2.68 2.68; Cu(l) -4.94 -1.24 2.13; Cu(l) -0.70 -2.60 2.32"}, "doubts": ["Some of these results are doubtful; see the notes after them."], "notes_on_the_results": {"doubts": ["Cu(acac)2* moves distant atoms of the slab or the layer by up to 1.19 Å, so its energy may include a change of the face itself.", "In rev-vdW-DF2 1 of 4 starts of Cu(acac)2* didn't stay as they were. The lowest of those became Cu(acac)* + acac*, 0.20 eV above the given state, which may be short-lived.", "On PET-MAD 40 of 112 starts of Cu(acac)2* broke up, so it may split as it lands. Its state is only the lowest that stayed whole.", "Cu(acac)2* on the clean face moves an atom of the slab by 0.89 Å, so it doesn't simply lie on the face as that was cut.", "On PET-MAD 29 of 64 starts of Cu(acac)2* on the clean face broke up, so it may split as it lands. Its state is only the lowest that stayed whole.", "The layer itself may not last. In rev-vdW-DF2 a structure of it in which one of the slab's atoms left its site lay 0.98 eV lower, and was set aside."]}, "run_times": ["a search for a fragment's layers with the learned potential PET-MAD (153 atoms): 6,309 s on 16 vCPUs (AMD EPYC).", "anneals by molecular dynamics, and relaxations with a learned potential, and not DFT (150 atoms): 49 s on one shared H100.", "relaxations with a learned potential, and not DFT, 2 runs (150 to 179 atoms): 2 to 90 s each on one shared H100.", "rev-vdW-DF2 relaxation of a slab in our DFT code, 9 runs (150 to 179 atoms): 393 to 4,002 s each on 16 vCPUs (AMD EPYC, Intel Xeon).", "a run of our DFT code that needed more memory, 4 runs (150 to 179 atoms): 307 to 640 s each on 16 vCPUs (AMD EPYC, Intel Xeon).", "rev-vdW-DF2 single point on a slab in our DFT code, with a search for lower electronic states, 4 runs (150 to 179 atoms): 396 to 579 s each on 32 vCPUs (Intel Xeon).", "a search for a fragment's poses with the learned potential PET-MAD (179 atoms): 4,799 s on 16 vCPUs (Intel Xeon).", "r²SCAN+rVV10 single point on a slab in our DFT code, with a search for lower electronic states, 3 runs (150 to 179 atoms): 415 to 722 s each on 16 vCPUs (AMD EPYC, Intel Xeon).", "optB88-vdW single point on a slab in our DFT code, with a search for lower electronic states, 3 runs (150 to 179 atoms): 117 to 157 s each on 16 vCPUs (AMD EPYC, Intel Xeon).", "RPBE single point on a slab in our DFT code, with a search for lower electronic states, 3 runs (150 to 179 atoms): 98 to 112 s each on 16 vCPUs (AMD EPYC, Intel Xeon).", "rev-vdW-DF2 single point on a slab in our DFT code, with a search for lower electronic states, 2 runs (150 atoms): 76 to 130 s each on 16 vCPUs (AMD EPYC, Intel Xeon).", "rev-vdW-DF2 force constants of an adsorbate by finite differences in our DFT code, 5 runs (179 atoms): 1,913 to 3,897 s each on 16 vCPUs (AMD EPYC, Intel Xeon)."]}